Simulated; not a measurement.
{"material": "amorphous C₇₅H₁₅Si₁₀ at 2.399 g/cm³", "nominal_atomic_percent": {"C": 75.0, "H": 15.0, "Si": 10.0}, "how_its_cells_were_made": "Learned potentials (NEPs) cooled 6 melts of about 111 atoms (starting temperature 4000 K) at 140 K/ps, at the stated density. Of several coolings of each, the amorphous one of lowest energy was annealed by the learned potential PET-MAD. The amorphous ones were 4 from NEP89. VASP, in r²SCAN+rVV10 without spin, then relaxed each glass's atoms at 0 K. Springs hindered gas molecules from forming while it was hot. The density is an input. So fast a quench leaves far more dangling bonds than a real film has, and the composition may really crystallise or unmix.", "cell": "Number 4 of 4. One cell's values scatter about the glass's.", "atoms_in_the_cell": {"C": 84, "H": 16, "Si": 12}, "structure": {"method": "A learned potential's quench, last relaxed in r²SCAN+rVV10 by our DFT code.", "cubic_cell_side_angstrom": 9.806, "positions_angstrom": {"C": [[5.63, 2.04, 6.09], [7.39, 1.8, 8.71], [3.58, 1.77, 4.68], [8.74, 6.33, 4.57], [1.2, 3.66, 5.43], [6.18, 4.61, 5.0], [0.07, 8.25, 2.37], [2.81, 6.94, 5.13], [5.99, 6.27, 9.1], [6.52, 5.1, 8.54], [5.27, 5.79, 2.54], [9.15, 5.34, 5.59], [6.12, 8.66, 8.09], [3.55, 4.52, 7.46], [1.7, 3.93, 8.94], [5.37, 9.09, 6.87], [0.13, 1.51, 1.13], [5.05, 2.36, 4.68], [7.13, 5.32, 7.14], [3.8, 4.7, 4.23], [3.96, 3.71, 1.95], [6.83, 2.24, 1.34], [1.62, 6.49, 5.96], [2.26, 8.04, 7.78], [9.42, 5.39, 8.08], [9.32, 0.59, 7.35], [4.81, 0.21, 1.52], [4.34, 8.13, 3.06], [5.66, 1.73, 3.42], [4.22, 7.82, 0.65], [2.63, 2.97, 2.35], [1.77, 3.38, 1.34], [1.6, 2.96, 6.76], [8.94, 9.37, 0.46], [6.52, 4.31, 6.27], [1.14, 8.13, 0.07], [8.98, 8.78, 4.64], [8.11, 8.65, 9.48], [9.22, 5.04, 0.7], [6.26, 3.89, 9.06], [4.51, 8.65, 1.69], [2.26, 3.86, 7.71], [2.38, 4.17, 0.35], [3.62, 0.62, 3.63], [5.16, 3.87, 4.33], [0.56, 6.9, 9.65], [8.34, 1.88, 4.93], [6.4, 9.02, 5.73], [9.39, 4.09, 1.75], [6.53, 6.72, 6.79], [9.25, 4.5, 3.05], [9.26, 4.53, 9.24], [6.93, 2.0, 2.78], [0.04, 9.03, 3.56], [0.8, 0.43, 3.88], [7.63, 1.71, 0.34], [3.7, 6.17, 4.38], [4.8, 0.91, 2.78], [6.3, 3.06, 6.83], [3.63, 8.95, 3.95], [8.64, 5.34, 6.97], [6.13, 7.25, 8.17], [0.38, 2.97, 1.02], [0.91, 5.22, 5.43], [9.03, 5.98, 3.26], [0.67, 6.34, 8.34], [9.55, 6.38, 0.9], [8.79, 0.94, 0.69], [0.31, 3.31, 9.26], [1.22, 0.51, 1.19], [2.85, 8.33, 4.9], [1.97, 8.73, 8.95], [7.18, 7.76, 5.89], [8.25, 7.63, 5.02], [3.64, 4.6, 0.79], [4.48, 6.78, 3.37], [1.58, 6.89, 7.42], [7.28, 9.26, 8.49], [6.71, 2.85, 8.19], [7.8, 0.7, 7.78], [4.69, 4.45, 3.03], [0.48, 8.96, 1.09], [9.43, 6.93, 2.2], [8.09, 1.9, 3.47]], "H": [[3.85, 4.46, 6.41], [9.0, 1.94, 2.89], [2.93, 8.49, 7.08], [4.22, 8.27, 9.47], [6.45, 5.58, 4.6], [4.33, 4.02, 8.04], [9.73, 9.45, 7.71], [6.34, 5.9, 2.7], [5.56, 6.5, 6.32], [4.59, 8.35, 6.67], [8.11, 7.57, 9.51], [1.04, 5.43, 4.36], [0.87, 7.2, 5.57], [2.14, 8.94, 5.43], [5.92, 9.03, 4.74], [3.56, 5.57, 7.77]], "Si": [[0.63, 1.92, 8.02], [4.78, 6.12, 0.73], [5.3, 3.06, 0.62], [2.59, 1.35, 6.28], [2.19, 0.71, 9.35], [2.05, 1.02, 2.74], [4.42, 1.1, 9.7], [9.64, 0.58, 5.44], [7.12, 0.96, 6.02], [2.57, 3.33, 4.24], [4.58, 0.94, 7.32], [9.22, 3.59, 4.76]]}}, "density": {"method": "It's an input.", "g_per_cm3": 2.4}, "pressure": {"method": "The static pressure at that density, in r²SCAN+rVV10 by our DFT code.", "known_error": "It was within 1.5 GPa of VASP's in 19 films. It depends on the quench, and isn't a prediction of a deposited film's stress.", "gpa": 7.0}, "thermal_conductivity": {"method": "Calculated by the harmonic theory of Allen and Feldman, in r²SCAN+rVV10 without spin, by our plane-wave PAW DFT code. That relaxed the cell's atoms again at its volume, to 0.003 eV/Å, and found its force constants by perturbation theory, at 500 eV and the k-point (¼, ¼, ¼). They were interpolated to 4×4×4 wavevectors. The long-ranged forces of the Born charges are left out in this cell, where the filled and empty levels at that k-point, which may be a defect's, lie within 0.5 eV, and the levels there are smeared by 0.05 eV. A mode's diffusivity sums its couplings to the others by the heat flux, and we gave that sum's delta function a Gaussian's standard deviation of 2.4 meV, which is four spacings of the lower half of the modes. The modes have Bose–Einstein statistics, and the structure is frozen at every temperature. Anharmonicity, the long free paths of sound waves, any electrons' heat and a film's interfaces are left out.", "known_error": "It failed its check, and can read far too low. For 17 films of silicon nitride, silicon and carbon at room temperature, it gave a median 0.7 of the measured value, and 0.4 to 1.0 for eight in ten. It told them apart no better than one constant does. Hydrogenated silicon came out at a third of the measured value, and a bulk diamond-like carbon at under a tenth. Three carbon films read 0.8 to 1.5 at room temperature, and 0.4 to 0.9 at 100 K.", "cautions": ["Some of these results are doubtful; see the notes after them."], "at_300_k_w_per_m_k": 1.22, "along_x_y_and_z_at_300_k_w_per_m_k": [0.757, 1.36, 1.54], "by_temperature_w_per_m_k": {"100 K": 0.413, "150 K": 0.677, "200 K": 0.9, "250 K": 1.08, "300 K": 1.22, "400 K": 1.42, "500 K": 1.55, "600 K": 1.63}, "notes_on_the_results": {"cautions": ["In this cell, halving or doubling the Gaussian changes the value at 100 K by 18%."]}}, "notes_on_the_results": {"remarks": ["2 of the 6 melts ended with crystallites or stacked layers, and are left out."]}, "run_times": ["r²SCAN+rVV10 relaxation, perturbation theory and Allen–Feldman sums in our DFT code (112 atoms): 495 s on 16 vCPUs (AMD EPYC)."]}